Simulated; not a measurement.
{"formula": "Sn2P2S6", "space_group": "Pc", "property": "spin–orbit splittings at the band edges", "method": {"name": "r²SCAN with spin–orbit coupling", "program": "dft", "known_error": "In our tests on 11 semiconductors with no atom heavier than tellurium, r²SCAN's split-off energies were typically 5% under the measured ones (in Carrier and Wei, arXiv:cond-mat/0403409), while its gaps are usually too narrow, and its spin splittings have had only one test against measurement (Sakano et al., arXiv:1205.3005)."}, "notes": ["The bands, and so the gap, were made self-consistent with spin–orbit coupling, with no atom moved.", "Coordinates of k are in the reciprocal axes of the conventional cell.", "The remaining notes are on the crystal's structure and ground state.", "The gap in r²SCAN is typically 20 to 30% too narrow, by our tests."], "caution": "The crystal's structure or ground state is in some doubt; see the notes after the results.", "structure": {"cell": {"a": 6.601, "b": 7.577, "c": 11.885, "beta": 123.88}, "sites": [["Sn", "2a", 0, 0.1042, 0], ["Sn", "2a", 0.4599, 0.3623, 0.5175], ["P", "2a", 0.08, 0.3628, 0.6414], ["P", "2a", 0.3289, 0.1435, 0.7708], ["S", "2a", 0.101, 0.0527, 0.2494], ["S", "2a", 0.3121, 0.4507, 0.1524], ["S", "2a", 0.4889, 0.0681, 0.6723], ["S", "2a", 0.5569, 0.2309, 0.9612], ["S", "2a", 0.8575, 0.2513, 0.4562], ["S", "2a", 0.905, 0.4525, 0.726]], "relaxed_in": "r²SCAN", "starting_structure": "a measured one from the Crystallography Open Database"}, "values": {"r²SCAN_gap_without_the_coupling_eV": 2.38, "r²SCAN_gap_with_the_coupling_eV": 2.34, "valence_top_at": "near k = (0.16, 0.31, −0.19)", "conduction_bottom_at": "near k = (0.5, 0.21, −1)", "valence_spin_splitting_meV": 7, "conduction_spin_splitting_meV": 18}, "ground_state": {"method": "r²SCAN", "program": "dft", "energy_above_hull_meV_per_atom": 0, "magnetic_order": "none"}, "notes_on_the_results": {"notes": ["Without the coupling, neither edge is a threefold level that lies clear of the other bands, so no split-off energy is given.", "Spins at the valence edge: the band's two branches lie 7.2 meV apart. The edge is a valley away from the k-points at which time reversal makes them meet, so it has no linear coefficient. Of such points the band comes nearest to the edge at the zone-boundary point k = (0, 0.5, 0), 42 meV lower, near which its branches part by 2αk, with α of 0.09 eV Å across [1 0 −1] and next to nothing along it.", "Spins at the conduction edge: the band's two branches lie 18 meV apart. The edge lies 0.173 Å⁻¹ from the zone-boundary point k = (0.5, 0, −1), where time reversal makes them meet, and 26 meV lower than the band there. That is more than the splitting, so the edge has been moved by something else, and no linear coefficient describes it. Close to that point the band's branches part by 2αk, with α of 0.23 eV Å roughly along [3 0 1], 0.05 along [0 1 0], and next to nothing at right angles to both, which doesn't count as the edge's.", "The remaining notes are on the crystal's structure and ground state.", "Its volume ends 8% larger than in the measured structure from which it began, which is beyond the usual error."]}, "run_times": {"this_property": ["r²SCAN+SOC single point with band energies (20 atoms, 24 k-points, with a search for the band edges over many further k-points): 2.0 min on 16 vCPUs (AMD EPYC)."]}}